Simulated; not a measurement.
{"formula": "Fe7Co", "space_group": "C2/m", "property": "relaxed structure and formation energy", "method": {"name": "r²SCAN", "program": "dft", "known_error": "On magnetic metals in our tests, it missed measured formation enthalpies by 0.08 eV per atom and volumes by 2% on average. Its competing phases and elements may have used one too. Put on one zero, their energies agreed within 0.13 meV per atom in nine of ten, but about one magnetic run in fifty ended in another state."}, "notes": ["A learned potential took the relaxation's first steps, and DFT finished it. No distortion of lower symmetry was looked for, except any that an order of spins or orbitals brings, so the crystal may be unstable against one.", "The hull is built from a list of measured and predicted phases of these elements, in the same method. Most of those were relaxed by a learned potential and then loosely by DFT, which in a few left the potential's cell as it was.", "In our tests the cohesive energies of 22 transition metals missed by 0.4 eV per atom on average, and a compound carries its elements' errors in proportion.", "The states at the Fermi level are averaged over about 0.1 eV.", "A label such as Fe1 counts that element's sites, in the structure's order.", "The formation energy is relative to ferromagnetic bcc Fe and ferromagnetic fcc Co (lower in r²SCAN than its usual form).", "r²SCAN puts the magnetic metals Cr, Fe and Co too low in energy beside many of their compounds, so one that has been made can seem unstable, most of all where that element is among its competing phases. In our tests, the formation energies of CoSb, Co₂P, Zr₂Co, HfCo₂, FeGe, FeSi and Cr₃Si lay about 0.1 to 0.2 eV per atom above measured ones, but those of Pt's alloys with Cr or Fe (CrPt₃, FePt, FePt₃ and Fe₃Pt) lay about as far below.", "r²SCAN can give a metal moments that are too large, or that the real one lacks, and can choose the wrong order."], "values": {"formation_energy_eV_per_atom": -0.063, "energy_above_hull_meV_per_atom": 5, "cohesive_energy_eV_per_atom": 4.74, "band_gap_eV": 0.0, "states_at_fermi_level_per_eV_per_atom": 0.63, "unenhanced_sommerfeld_coefficient_mJ_per_K2_per_mol_of_atoms": 1.49, "density_g_per_cm3": 8.05, "volume_Å3_per_atom": 11.6, "magnetic_order": "ferromagnetic", "kind_of_order_is_decided_in_this_method": true, "net_moment_μB_per_formula_unit": 20.32, "dimensions_of_bonding": 3, "is_polar": false, "nearest_neighbours_Å": {"Fe–Co": 2.44, "Fe–Fe": 2.45}, "neighbours": {"Fe1": "12 Fe (2 at 2.45, 6 at 2.48 and 4 at 2.86 Å) and 2 Co at 2.86 Å", "Fe2": "3 Co (1 at 2.44 and 2 at 2.88 Å) and 11 Fe (7 at 2.45 to 2.50 and 4 at 2.83 to 2.88 Å)", "Fe3": "1 Co at 2.45 Å and 13 Fe (7 at 2.46 to 2.50 and 6 at 2.83 to 2.88 Å)", "Fe4": "2 Co at 2.45 Å and 12 Fe (6 at 2.48 to 2.50 and 6 at 2.82 to 2.90 Å)", "Co": "14 Fe (8 at 2.44 to 2.45 and 6 at 2.86 to 2.88 Å)"}, "lowest_mixture_of_other_formulas": [{"formula": "Fe4Co", "space_group": "I4/mmm", "share_of_atoms": 0.625, "formation_energy_eV_per_atom": -0.109, "structure_is_from": "Alexandria"}, {"formula": "Fe", "share_of_atoms": 0.375}], "energy_above_that_mixture_meV_per_atom": 5}, "structure": {"cell": {"a": 8.582, "b": 4.017, "c": 5.716, "beta": 109.66}, "sites": [["Fe", "2a", 0, 0, 0], ["Fe", "4i", 0.2452, 0, 0.3746], ["Fe", "4i", 0.2484, 0, 0.8719], ["Fe", "4i", 0.5008, 0, 0.7469], ["Co", "2c", 0, 0, 0.5]], "relaxed_in": "r²SCAN", "before_relaxation": {"source": "a calculated one from the Alexandria database", "space_group": "C2/m", "cell": {"a": 8.543, "b": 4.031, "c": 5.666, "beta": 109.34}, "sites": [["Fe", "2a", 0, 0, 0], ["Fe", "4i", 0.2484, 0, 0.3749], ["Fe", "4i", 0.2491, 0, 0.874], ["Fe", "4i", 0.4997, 0, 0.7491], ["Co", "2c", 0, 0, 0.5]]}}, "notes_on_the_results": {"notes": ["Another structure of this formula, one from the Materials Project in space group Im-3m, lies 3 meV per atom above the crystal, which counts as a tie, and has nearly the same volume."]}, "run_times": {"relaxation_and_ground_state": ["The learned potential PET-OMat, first guess at the structure, which DFT may not use (8 atoms): 9 s on 4 vCPUs (AMD EPYC).", "r²SCAN single point, 2 runs (8 atoms): 9 s (480 k-points, light settings) and 11 s (108 k-points, spin-polarised) on 4 vCPUs (AMD EPYC).", "r²SCAN single point, 37 runs (spin-polarised): from 7 s (8 atoms, 480 k-points, light settings) to 37 s (16 atoms, 540 k-points) on 16 vCPUs (AMD EPYC), summing to 9.0 min.", "r²SCAN relaxation, 5 runs (spin-polarised): from 19 s (8 atoms, 450 k-points, 6 steps) to 61 s (16 atoms, 224 k-points, 10 steps) on 16 vCPUs (AMD EPYC), summing to 2.9 min.", "r²SCAN single point, 5 runs (8 atoms, 480 k-points, spin-polarised, light settings): 27 s to 2.8 min each on 16 vCPUs (AMD EPYC), summing to 9.0 min.", "r²SCAN single point, 4 runs (16 atoms, spin-polarised, light settings): from 2.4 min (270 k-points) to 3.9 min (240 k-points) on 32 vCPUs (AMD EPYC), summing to 12 min.", "r²SCAN single point, with its SCF unconverged, 4 runs (16 atoms, spin-polarised, light settings): from 2.4 min (240 k-points) to 3.3 min (270 k-points) on 16 vCPUs (AMD EPYC), summing to 11 min.", "r²SCAN single point with band energies, 2 runs (8 atoms, 972 k-points, bands at 307 k-points, spin-polarised): 25 to 28 s each on 16 vCPUs (AMD EPYC).", "Together these used 15 vCPU-hours."]}}